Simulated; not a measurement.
{"property": "segregation of a dopant, solute or vacancy to a planar fault", "host": "Rh", "host_structure": "fcc", "fault": "intrinsic stacking fault on (1 1 1)", "guest": "Ca on a site of Rh", "series": ["Guests on sites of Rh at the intrinsic stacking fault on (1 1 1) in fcc Rh"], "definition": "A segregation energy is that of the cell with the guest at a site, less that with it at the reference, 12.1 Å from the fault's middle. A negative one means that the fault binds the guest.", "method": "r²SCAN, with plane waves and PAW, in a fixed periodic cell of 132 sites, in which the faults lie 24 Å apart and the guest 9.3 Å from its images. The learned potential PET-MAD, which knows no charge, relaxed 15 starts, with the guest or its neighbours pushed off each site. r²SCAN relaxed every atom, from each ideal site, keeping each start's symmetry. The plane waves faded out smoothly about a cutoff of 450 eV, with Gaussian smearing of 0.2 eV, and energies are taken to zero width. It was relaxed on 4×4×1 k-points, and its energy is on 7×7×2. The DFT code's search for lower electronic states ran on each final structure, on the coarser mesh, and included magnetic ones. PBEsol and RPBE repeated the main sites as single points on r²SCAN's structures, at 360 and 360 eV. The structures were scaled by 0.995 for PBEsol and 1.014 for RPBE, which brings the pure host to that functional's own volume. There is no spin–orbit coupling, and no vibration or temperature. Neighbours are listed out to 3.28 Å, or to 1.22 times the nearest one's distance if that is more.", "known_errors": "No segregation energy has been checked directly. The changes that they imply in an intrinsic fault's energy missed their check against four measured alloys of Cu and Ag, with 5 to 10% of solute: all fell, as measured, but the median error was 75% (8 mJ/m²), and the three of Cu fell too far. Wider or longer cells, or denser k-meshes, moved the energies of ten substitutional solutes in nonmagnetic elemental metals by 0.005 eV (5%) on average, and at most by 0.02. Larger cells weren't tried in compounds. A search with three times the starts and no symmetry changed one of 13 cases drawn at random, none of them an interstitial, by over 0.01 eV. That was Ni in TiN, by 0.06, which can leave its site in several directions. A metal's expansion is an estimate, corrected by the finer mesh's stress and a guessed stiffness, and can differ by 0.05 Å from its relaxed structure's.", "segregation_energy_on_the_site_nearest_the_fault's_middle_eV": {"r2SCAN": -0.256, "PBEsol": -0.232, "RPBE": -0.21}, "agreement": "The methods agree on the sign. They span 0.046, or 20% of their mean size.", "sites": [{"height_ang": -1.11, "segregation_energy_eV": {"r2SCAN": -0.256, "PBEsol": -0.232, "RPBE": -0.21}, "r2SCAN": {"without_the_guest": {"stacking": "hexagonal", "neighbours_ang": "9 Rh at 2.687, 3 Rh at 2.702", "bader_charge_e": -0.01}, "neighbours_ang": "9 Rh at 2.747, 3 Rh at 2.771", "move_off_the_site_ang": 0.04, "bader_charge_e": 1.19, "segregation_on_the_coarser_mesh_eV": -0.334}}, {"height_ang": -3.3, "segregation_energy_eV": {"r2SCAN": -0.113, "PBEsol": -0.092, "RPBE": -0.084}, "r2SCAN": {"without_the_guest": {"stacking": "cubic", "neighbours_ang": "6 Rh at 2.684, 6 Rh at 2.688", "bader_charge_e": 0.01}, "neighbours_ang": "6 Rh at 2.738, 3 Rh at 2.751, 3 Rh at 2.773", "move_off_the_site_ang": 0.02, "bader_charge_e": 1.2, "segregation_on_the_coarser_mesh_eV": -0.164}}, {"height_ang": -5.49, "segregation_energy_eV": {"r2SCAN": 0.043}, "r2SCAN": {"without_the_guest": {"stacking": "cubic", "neighbours_ang": "3 Rh at 2.683, 9 Rh at 2.688", "bader_charge_e": 0.0}, "neighbours_ang": "6 Rh at 2.741, 3 Rh at 2.759, 3 Rh at 2.764", "move_off_the_site_ang": 0.01, "bader_charge_e": 1.2, "segregation_on_the_coarser_mesh_eV": 0.004}}, {"height_ang": -9.88, "segregation_energy_eV": {"r2SCAN": 0.001}, "r2SCAN": {"without_the_guest": {"stacking": "cubic", "neighbours_ang": "12 Rh at 2.688", "bader_charge_e": 0.0}, "neighbours_ang": "6 Rh at 2.741, 6 Rh at 2.760", "move_off_the_site_ang": 0.0, "bader_charge_e": 1.2, "segregation_on_the_coarser_mesh_eV": -0.023}}, {"height_ang": 12.07, "role": "the reference", "stands_at_eV": 0.0, "r2SCAN": {"without_the_guest": {"stacking": "cubic", "neighbours_ang": "12 Rh at 2.688", "bader_charge_e": 0.0}, "neighbours_ang": "6 Rh at 2.741, 6 Rh at 2.760", "move_off_the_site_ang": 0.0, "bader_charge_e": 1.2}}], "change_in_the_fault's_energy_for_each_percent_of_those_sites_mJ_per_m2": {"about": "It's an estimate for dilute guests spread at random, with no segregation. One part sums the energies on the 6 atomic planes of Rh nearest the fault, and is uncertain by about 0.8, from the reference alone. The other is from the fault's own stress, as each per cent changes the lattice by +0.179%, taken as alike along all axes.", "r2SCAN": -19.4, "its_parts": {"from_the_sites": -16.7, "from_the_lattice": -2.8}}, "relaxation_volume_at_the_reference_from_the_cell's_pressure_r2SCAN_ang3": 7.4, "clean_fault_r2SCAN": {"energy_mJ_per_m2": 248, "expansion_along_the_normal_ang": 0.0, "volume_for_each_site_ang3": 13.73}, "perfect_crystal_r2SCAN": {"space_group": "Fm-3m (225)", "unstrained_cell_to_which_the_indices_refer": {"a_ang": 3.801, "b_ang": 3.801, "c_ang": 3.801, "alpha": 90.0, "beta": 90.0, "gamma": 90.0}, "bulk_modulus_at_fixed_shape_and_sites_GPa": 281}, "structures_r2SCAN": {"about": "The atoms are those nearest the guest, in Å from it, with z along the fault's normal.", "cell_ang": [[8.063, -4.655, 0.0], [0.0, 9.311, 0.0], [0.0, 0.0, 24.144]], "at_a_height_of_-1.11_ang": ["Ca 0.000 0.000 0.000", "Rh 1.395 0.805 2.224", "Rh 0.000 -1.610 2.224", "Rh -1.395 0.805 2.224", "Rh 1.374 2.378 -0.038", "Rh 2.747 0.001 -0.038", "Rh -1.373 -2.379 -0.038", "Rh 1.373 -2.379 -0.038", "Rh -2.747 0.001 -0.038", "Rh -1.374 2.378 -0.038", "Rh 1.371 0.792 -2.274", "Rh 0.000 -1.583 -2.274", "Rh -1.371 0.792 -2.274", "Rh -2.671 -1.542 2.170", "Rh 2.671 -1.542 2.170", "Rh 0.000 3.084 2.170", "Rh -2.670 -1.541 -2.223", "Rh 2.670 -1.541 -2.223", "Rh 0.000 3.083 -2.223", "Rh 0.000 0.000 4.358", "Rh 4.032 2.328 -0.036", "Rh 0.000 -4.655 -0.036", "Rh -4.032 2.328 -0.036", "Rh 1.349 -3.884 2.185", "Rh -2.690 3.110 2.185", "Rh 1.342 -3.884 -2.240", "Rh -2.692 3.104 -2.240", "Rh -1.344 -0.776 -4.430", "Rh 0.000 1.552 -4.430", "Rh 1.344 -0.776 -4.430"], "at_the_reference": ["Ca 0.000 0.000 0.000", "Rh 1.371 2.374 0.000", "Rh 2.741 0.000 0.000", "Rh -1.371 -2.374 0.000", "Rh 1.371 -2.374 0.000", "Rh -2.741 0.000 0.000", "Rh -1.371 2.374 0.000", "Rh 1.375 0.794 -2.258", "Rh -1.375 -0.794 2.258", "Rh 1.375 -0.794 2.258", "Rh 0.000 -1.588 -2.258", "Rh 0.000 1.588 2.258", "Rh -1.375 0.794 -2.258", "Rh 2.671 1.542 2.188", "Rh -2.671 -1.542 -2.188", "Rh 0.000 -3.084 2.188", "Rh 2.671 -1.542 -2.188", "Rh -2.671 1.542 2.188", "Rh 0.000 3.084 -2.188", "Rh 4.032 2.328 0.000", "Rh 0.000 4.655 0.000", "Rh 4.032 -2.328 0.000", "Rh 2.693 -3.105 2.205", "Rh 1.342 -3.885 -2.205", "Rh -1.342 3.885 2.205", "Rh -2.693 3.105 -2.205", "Rh 1.345 0.777 4.406", "Rh -1.345 -0.777 -4.406", "Rh 0.000 -1.554 4.406", "Rh 1.345 -0.777 -4.406"]}, "run_times": ["r²SCAN relaxation of the perfect crystal, in the DFT code (1 atoms): 13 s on 8 vCPUs (AMD EPYC).", "r²SCAN relaxation of a fault, with single points of it and of the perfect crystal, in the DFT code (11 atoms): 267 s on 16 vCPUs (AMD EPYC).", "a search of a guest's sites and forms on the learned potential PET-MAD (132 atoms): 72 s on 16 vCPUs (AMD EPYC).", "r²SCAN runs of the wide cell without a guest, in the DFT code, 2 runs (132 atoms): 111 to 260 s each on 16 vCPUs (AMD EPYC).", "r²SCAN relaxation and single point of a guest at one site, in the DFT code, 5 runs (132 atoms): 1,265 to 3,933 s each on 16 vCPUs (AMD EPYC, Intel Xeon).", "PBEsol search for the perfect crystal's volume, in the DFT code (1 atoms): 7 s on 8 vCPUs (AMD EPYC).", "PBEsol single points on r²SCAN's structures, in the DFT code, 3 runs (132 atoms): 440 to 865 s each on 16 vCPUs (AMD EPYC, Intel Xeon).", "RPBE search for the perfect crystal's volume, in the DFT code (1 atoms): 8 s on 8 vCPUs (AMD EPYC).", "RPBE single points on r²SCAN's structures, in the DFT code, 3 runs (132 atoms): 409 to 940 s each on 16 vCPUs (AMD EPYC, Intel Xeon)."]}